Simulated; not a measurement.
{"material": "Hf0.5Zr0.5O2 with Y on 6.25% of the cation sites and W on 3.12% of the cation sites, stress-free", "series": ["Hf0.5Zr0.5O2 with 2 X on cation sites and 1 W on cation sites, in a cell of 32 formula units, stress-free: the element X changes", "Fluorite oxides with 2 Y on cation sites and 1 W on cation sites, in a cell of 32 formula units, stress-free: the host changes", "Hf0.5Zr0.5O2 with 2n Y on cation sites and n W on cation sites, in a cell of 32 formula units, stress-free: the number n changes"], "method": "Plane-wave PAW DFT in our DFT code, with static nuclei, in a neutral periodic cell of 32 formula units, Zr15Hf14Y2WO64. Structures were searched with the learned potential PET-MAD, which also proposed the steps, and relaxed on r²SCAN+rVV10's forces at the k-point (¼, ¼, ¼). Values in r²SCAN, PBEsol and LDA are each relaxed again in that functional, on its own lattice, and HSE06's are single points on the r²SCAN+rVV10 structures. Energies, gaps and charges are taken on four k-points that include Γ, after a search for lower electronic states, which also tries spin in the main method, and in the others if the gap is narrow. A gap is between the last filled and the first empty level there, a defect's included. The smooth cutoff is centred at 570 eV, or 510 eV in HSE06. The cell's edges are free and its angles held, but for the monoclinic phase's own. The polar phase's long axis is a, its polar and spacer layers alternate along b, and its polar axis is c. Space groups are those of the pure oxides. Each phase was tested for a plateau by relaxing its atoms further, towards 0.001 eV/Å, and then its cell if they moved, and any fall of over 0.5 meV per formula unit was kept. The cations are in one fixed quasi-random arrangement. Coordinations are Hoppe's effective ones, with their weighted bond lengths. The search for the tetragonal phase leans against forms in which Hf and Zr lose their eighth bond, and of two searches for a sevenfold phase, one that keeps it whole is preferred to one that half collapses. Two cells' levels are lined up by the mean electrostatic potential at their O atoms. There is no vibrational, surface or interface energy.", "known_errors": ["The checks against measurements give mean differences, for r²SCAN+rVV10 unless another method is named. Our marks were set beforehand. A value's is in brackets, and changes between compositions or stresses have to be within 50% of their size, with 80% going the right way.", "The polar phase's lattice constants, against measured ones of HfO2 with Ce, Y or Zr and of ZrO2: 0.6% off on 16 values (mark 1%). This met our marks.", "The HSE06 gap, against a film of Hf0.5Zr0.5O2: 6% too high on 1 value (mark 10%). This met our marks.", "The tetragonal phase's energy over the monoclinic's at 0 K, against the heats of that change in hot HfO2 and ZrO2: 28% too high on 2 values (mark 30%); the change is 98% off. This missed our marks.", "Whether the dopants with which one lab found a high remanent polarisation (Y, La, Sr, Ba, Nd, Sm and Er) favour polar over monoclinic HfO2, at 6.25%, more than those with a low one (Al, Ga, In, Mg, Co and Ni): 42 of 42 pairs go the right way. This met our marks. The order within either group wasn't tested.", "Which way HfO2's phases move with more Y, Sr, Ba, Mg or Ce, against experiment: 5 of 6 go the right way. This met our marks. The wrong one is Mg's.", "Other dopants weren't checked, nor the effects of vacancies or strain.", "VASP's r²SCAN+rVV10 differs by 6% on 23 energies (of 36 meV per formula unit on average).", "In undoped crystals, on 33 energies (of 47 meV per formula unit on average), the differences from the RPA are 6% for r²SCAN+rVV10, 33% for r²SCAN, 13% for PBEsol, 35% for LDA and 50% for HSE06.", "A doped cell's stress-free phases are searched twice, the second time harder. So a lower form may remain.", "Another quasi-random arrangement of the dopants changed 84 energies between phases by 24% on average, and 28 meV per formula unit at most."], "doubts": ["Some of these results are doubtful; see the notes after them."], "energy_over_the_polar_phase_meV_per_formula_unit": {"monoclinic (P2₁/c)": {"r²SCAN+rVV10": -30.4, "r²SCAN": -46.7, "PBEsol": -48.1, "LDA": -36.0, "HSE06": -56.4, "methods_agree_on_the_sign": "yes"}, "antipolar orthorhombic (Pbca)": {"r²SCAN+rVV10": -16.5, "r²SCAN": -12.2, "PBEsol": -13.5, "LDA": -16.0, "HSE06": -9.4, "methods_agree_on_the_sign": "yes"}, "tetragonal (P4₂/nmc)": {"r²SCAN+rVV10": 28.1, "r²SCAN": 30.1, "PBEsol": 27.1, "LDA": 16.4, "HSE06": 27.9, "methods_agree_on_the_sign": "yes"}, "non-polar orthorhombic (Pbcn)": {"r²SCAN+rVV10": 82.2, "r²SCAN": 41.4, "PBEsol": 79.0, "HSE06": 16.2, "methods_agree_on_the_sign": "yes among these, but there is no value in LDA"}}, "lowest_of_these": {"r²SCAN+rVV10": "monoclinic", "r²SCAN": "monoclinic", "PBEsol": "monoclinic", "LDA": "monoclinic", "HSE06": "monoclinic"}, "r²SCAN+rVV10_over_the_polar_phase_in_two_other_quasi_random_arrangements_searched_once_meV_per_formula_unit": [{"monoclinic": -32.1, "antipolar": -16.4, "tetragonal": 17.8, "Pbcn": 69.1}, {"monoclinic": -30.9, "antipolar": -13.5, "tetragonal": 27.9}], "changes": {"from": "Hf0.5Zr0.5O2, stress-free", "the monoclinic (P2₁/c) phase's energy over the polar phase's, in meV per formula unit": {"r²SCAN+rVV10": 8.5, "r²SCAN": 9.0, "PBEsol": 8.3, "LDA": 8.2, "HSE06": 9.2, "methods_agree_on_the_sign": "yes"}, "the antipolar orthorhombic (Pbca) phase's energy over the polar phase's, in meV per formula unit": {"r²SCAN+rVV10": 0.3, "r²SCAN": 0.8, "PBEsol": 0.5, "LDA": -0.1, "HSE06": 1.1, "methods_agree_on_the_sign": "too close to tell"}, "the tetragonal (P4₂/nmc) phase's energy over the polar phase's, in meV per formula unit": {"r²SCAN+rVV10": -25.8, "r²SCAN": -26.3, "PBEsol": -23.4, "LDA": -22.8, "HSE06": -26.3, "methods_agree_on_the_sign": "yes"}, "the non-polar orthorhombic (Pbcn) phase's energy over the polar phase's, in meV per formula unit": {"r²SCAN+rVV10": -6.1, "r²SCAN": -5.1, "PBEsol": -6.5, "HSE06": -3.3, "methods_agree_on_the_sign": "yes among these, but there is no value in LDA"}, "the polar phase's gap, in eV": {"r²SCAN+rVV10": -1.65, "r²SCAN": -1.62, "PBEsol": -1.46, "LDA": -1.51, "HSE06": -1.73, "methods_agree_on_the_sign": "yes"}, "the polar phase's last filled and first empty levels, in eV": {"HSE06": [0.04, -1.69]}}, "phases": {"polar orthorhombic (Pca2₁)": {"search": "PET-MAD relaxed 51 starts, of which 51 kept this phase, and r²SCAN+rVV10 refined 2.", "r²SCAN+rVV10": {"a_b_c_A": [5.262, 5.054, 5.078], "volume_per_cation_site_A3": 33.76, "by_element": {"Y": {"coordination": 6.7, "bond_A": 2.259, "bader_charge_e": 2.25}, "Hf": {"coordination": 6.7, "bond_A": 2.132, "bader_charge_e": 2.73}, "Zr": {"coordination": 6.7, "bond_A": 2.145, "bader_charge_e": 2.69}, "W": {"coordination": 6.2, "bond_A": 1.967, "bader_charge_e": 3.14}, "O": {"coordination": 3.3, "bond_A": 2.132, "bader_charge_e": -1.35}}, "mean_anion_shifts_from_fluorite_A": {"tetragonal_along_a": 0.354, "polar_along_c": 0.284, "antipolar_along_c": 0.28}, "rms_shift_from_the_pure_phase_A": 0.08}, "r²SCAN": {"a_b_c_A": [5.279, 5.067, 5.093]}, "PBEsol": {"a_b_c_A": [5.253, 5.049, 5.071]}, "LDA": {"a_b_c_A": [5.207, 5.011, 5.029]}, "gap_eV": {"r²SCAN+rVV10": 2.93, "r²SCAN": 2.96, "PBEsol": 2.57, "LDA": 2.54, "HSE06": 3.99}}, "monoclinic (P2₁/c)": {"search": "PET-MAD relaxed 51 starts, of which 51 kept this phase, and r²SCAN+rVV10 refined 2.", "r²SCAN+rVV10": {"a_b_c_A": [5.283, 5.122, 5.219], "angles_deg": [90.0, 90.0, 99.1], "volume_per_cation_site_A3": 34.87, "by_element": {"Y": {"coordination": 6.7, "bond_A": 2.25, "bader_charge_e": 2.24}, "Hf": {"coordination": 6.7, "bond_A": 2.128, "bader_charge_e": 2.72}, "Zr": {"coordination": 6.7, "bond_A": 2.141, "bader_charge_e": 2.68}, "W": {"coordination": 6.2, "bond_A": 1.966, "bader_charge_e": 3.13}, "O": {"coordination": 3.4, "bond_A": 2.132, "bader_charge_e": -1.34}}}, "r²SCAN": {"a_b_c_A": [5.326, 5.148, 5.213], "angles_deg": [90.0, 90.0, 99.4]}, "PBEsol": {"a_b_c_A": [5.293, 5.126, 5.204], "angles_deg": [90.0, 90.0, 99.6]}, "LDA": {"a_b_c_A": [5.234, 5.08, 5.173], "angles_deg": [90.0, 90.0, 99.5]}, "gap_eV": {"r²SCAN+rVV10": 2.85, "r²SCAN": 2.84, "PBEsol": 2.46, "LDA": 2.46, "HSE06": 3.88}, "last_filled_and_first_empty_levels'_shifts_from_the_polar_phase_eV": {"HSE06": [0.01, -0.09]}}, "antipolar orthorhombic (Pbca)": {"search": "PET-MAD relaxed 51 starts, of which 51 kept this phase, and r²SCAN+rVV10 refined 2.", "r²SCAN+rVV10": {"a_b_c_A": [5.247, 5.026, 5.08], "volume_per_cation_site_A3": 33.5, "by_element": {"Y": {"coordination": 6.9, "bond_A": 2.265, "bader_charge_e": 2.25}, "Hf": {"coordination": 6.8, "bond_A": 2.135, "bader_charge_e": 2.73}, "Zr": {"coordination": 6.8, "bond_A": 2.147, "bader_charge_e": 2.69}, "W": {"coordination": 6.6, "bond_A": 1.982, "bader_charge_e": 3.14}, "O": {"coordination": 3.4, "bond_A": 2.135, "bader_charge_e": -1.35}}}, "r²SCAN": {"a_b_c_A": [5.257, 5.04, 5.095]}, "PBEsol": {"a_b_c_A": [5.24, 5.021, 5.073]}, "LDA": {"a_b_c_A": [5.201, 4.981, 5.03]}, "gap_eV": {"r²SCAN+rVV10": 2.98, "r²SCAN": 2.97, "PBEsol": 2.61, "LDA": 2.61, "HSE06": 4.03}, "last_filled_and_first_empty_levels'_shifts_from_the_polar_phase_eV": {"HSE06": [-0.13, -0.08]}}, "tetragonal (P4₂/nmc)": {"search": "PET-MAD relaxed 51 starts, of which 50 kept this phase, and r²SCAN+rVV10 refined 3.", "r²SCAN+rVV10": {"a_b_c_A": [5.185, 5.098, 5.08], "volume_per_cation_site_A3": 33.57, "by_element": {"Y": {"coordination": 7.7, "bond_A": 2.31, "bader_charge_e": 2.26}, "Hf": {"coordination": 6.6, "bond_A": 2.138, "bader_charge_e": 2.74}, "Zr": {"coordination": 6.7, "bond_A": 2.153, "bader_charge_e": 2.7}, "W": {"coordination": 4.5, "bond_A": 1.854, "bader_charge_e": 3.1}, "O": {"coordination": 3.3, "bond_A": 2.136, "bader_charge_e": -1.35}}, "rms_shift_from_the_pure_phase_A": 0.17, "share_of_Hf_and_Zr_with_eight_bonds_of_those_that_vacancies_allow": 0.9}, "r²SCAN": {"a_b_c_A": [5.217, 5.108, 5.092]}, "PBEsol": {"a_b_c_A": [5.165, 5.093, 5.072]}, "LDA": {"a_b_c_A": [5.094, 5.06, 5.031]}, "gap_eV": {"r²SCAN+rVV10": 3.25, "r²SCAN": 3.29, "PBEsol": 2.88, "LDA": 2.85, "HSE06": 4.31}, "last_filled_and_first_empty_levels'_shifts_from_the_polar_phase_eV": {"HSE06": [-0.13, 0.2]}}, "non-polar orthorhombic (Pbcn)": {"search": "PET-MAD relaxed 51 starts, of which 51 kept this phase, and r²SCAN+rVV10 refined 2.", "r²SCAN+rVV10": {"a_b_c_A": [5.686, 4.978, 5.207], "volume_per_cation_site_A3": 36.85, "by_element": {"Y": {"coordination": 5.9, "bond_A": 2.226, "bader_charge_e": 2.26}, "Hf": {"coordination": 5.7, "bond_A": 2.077, "bader_charge_e": 2.73}, "Zr": {"coordination": 5.7, "bond_A": 2.095, "bader_charge_e": 2.7}, "W": {"coordination": 5.6, "bond_A": 1.912, "bader_charge_e": 3.17}, "O": {"coordination": 2.8, "bond_A": 2.081, "bader_charge_e": -1.35}}}, "r²SCAN": {"a_b_c_A": [5.744, 4.965, 5.238]}, "PBEsol": {"a_b_c_A": [5.704, 4.962, 5.209]}, "gap_eV": {"r²SCAN+rVV10": 3.49, "r²SCAN": 3.53, "PBEsol": 3.14, "HSE06": 4.55}, "last_filled_and_first_empty_levels'_shifts_from_the_polar_phase_eV": {"HSE06": [-0.33, 0.23]}}}, "r²SCAN+rVV10_structure_of_the_polar_phase": {"cell_A": [[10.524, 0.0, 0.0], [0.0, 10.108, 0.0], [0.0, 0.0, 10.156]], "fractional_positions": {"Y": "0.0124 0.0076 0.9996; 0.5128 0.5038 0.5023", "Hf": "0.0169 0.0095 0.5002; 0.9849 0.2408 0.7477; 0.0144 0.5099 0.5007; 0.9809 0.7441 0.2545; 0.2684 0.2387 0.4979; 0.2639 0.7437 0.5033; 0.4893 0.2392 0.2542; 0.4846 0.2400 0.7513; 0.5175 0.5071 0.9996; 0.4859 0.7420 0.2490; 0.7342 0.0101 0.7504; 0.7668 0.2421 0.0011; 0.7680 0.2410 0.5017; 0.7666 0.7404 0.9980", "Zr": "0.9842 0.2421 0.2523; 0.0137 0.5080 0.9987; 0.9818 0.7426 0.7499; 0.2341 0.0089 0.2491; 0.2341 0.0098 0.7471; 0.2630 0.2395 0.9930; 0.2351 0.5096 0.7499; 0.2694 0.7447 0.9976; 0.5166 0.0098 0.0010; 0.5156 0.0053 0.5001; 0.4863 0.7408 0.7493; 0.7360 0.0098 0.2499; 0.7332 0.5098 0.2503; 0.7342 0.5070 0.7507; 0.7630 0.7408 0.5005", "W": "0.2325 0.5115 0.2494", "O": "0.1363 0.1539 0.1298; 0.1189 0.1452 0.3766; 0.1323 0.1450 0.6223; 0.1234 0.1529 0.8691; 0.0723 0.4216 0.1932; 0.1900 0.4159 0.4169; 0.0695 0.4087 0.6755; 0.1837 0.4123 0.9333; 0.1463 0.6368 0.1333; 0.1150 0.6414 0.3727; 0.1321 0.6445 0.6237; 0.1160 0.6440 0.8782; 0.0727 0.9038 0.1890; 0.1842 0.9108 0.4341; 0.0655 0.9108 0.6788; 0.1902 0.9071 0.9235; 0.3838 0.1186 0.1257; 0.3672 0.0977 0.3749; 0.3832 0.1092 0.6231; 0.3688 0.1038 0.8741; 0.3096 0.3623 0.1890; 0.4300 0.3259 0.4251; 0.3188 0.3429 0.6749; 0.4311 0.3403 0.9313; 0.3806 0.5990 0.1305; 0.3496 0.6056 0.3652; 0.3766 0.6121 0.6281; 0.3692 0.6053 0.8777; 0.3222 0.8432 0.1765; 0.4352 0.8317 0.4311; 0.3185 0.8441 0.6768; 0.4381 0.8383 0.9322; 0.6349 0.1461 0.1259; 0.6173 0.1431 0.3751; 0.6345 0.1453 0.6254; 0.6155 0.1459 0.8764; 0.5636 0.4081 0.1803; 0.6900 0.4031 0.4231; 0.5699 0.4065 0.6943; 0.6842 0.4110 0.9372; 0.6306 0.6447 0.1236; 0.6190 0.6500 0.3711; 0.6358 0.6468 0.6296; 0.6179 0.6443 0.8771; 0.5664 0.9114 0.1833; 0.6848 0.9124 0.4330; 0.5656 0.9127 0.6826; 0.6850 0.9121 0.9317; 0.8783 0.1131 0.1309; 0.8690 0.1073 0.3772; 0.8850 0.1041 0.6252; 0.8609 0.1143 0.8704; 0.8244 0.3488 0.1753; 0.9388 0.3392 0.4336; 0.8196 0.3402 0.6780; 0.9371 0.3394 0.9297; 0.8876 0.6118 0.1250; 0.8671 0.6047 0.3761; 0.8840 0.6050 0.6241; 0.8661 0.5991 0.8761; 0.8175 0.8420 0.1779; 0.9333 0.8405 0.4298; 0.8152 0.8419 0.6800; 0.9281 0.8295 0.9246"}}, "notes_on_the_results": {"doubts": ["In LDA, the Pbcn phase relaxed to a structure nearer to the tetragonal phase. It ended 0.18 Å rms from the pure tetragonal phase, with 0 atoms over 0.7 Å from its sites, and 13% of the way to the polar phase."]}, "run_times": ["one phase's search with PET-MAD, and its r²SCAN+rVV10 relaxations in our DFT code, 20 runs (96 atoms): 129 to 513 s each on 8 vCPUs (AMD EPYC, AMD EPYC 9755, Intel Xeon).", "tighter r²SCAN+rVV10 relaxations of the phases in our DFT code, 14 runs (96 atoms): 55 to 137 s each on 8 vCPUs (AMD EPYC 9755).", "r²SCAN+rVV10 single points in our DFT code, with a search for lower electronic states and Bader charges (96 atoms): 2,001 s on 8 vCPUs (AMD EPYC 9755).", "the phases, bands and saddle relaxed again in r²SCAN, in our DFT code, with steps from PET-MAD (96 atoms): 3,006 s on 8 vCPUs (AMD EPYC 9755).", "tighter r²SCAN relaxations of the phases in our DFT code (96 atoms): 425 s on 8 vCPUs (AMD EPYC 9755).", "r²SCAN single points in our DFT code, with a search for lower electronic states (96 atoms): 749 s on 8 vCPUs (AMD EPYC 9755).", "the phases, bands and saddle relaxed again in PBEsol, in our DFT code, with steps from PET-MAD (96 atoms): 1,625 s on 8 vCPUs (AMD EPYC 9755).", "tighter PBEsol relaxations of the phases in our DFT code (96 atoms): 287 s on 8 vCPUs (AMD EPYC 9755).", "PBEsol single points in our DFT code, with a search for lower electronic states (96 atoms): 259 s on 8 vCPUs (AMD EPYC 9755).", "the phases, bands and saddle relaxed again in LDA, in our DFT code, with steps from PET-MAD (96 atoms): 2,329 s on 8 vCPUs (AMD EPYC 9755).", "tighter LDA relaxations of the phases in our DFT code (96 atoms): 180 s on 8 vCPUs (AMD EPYC 9755).", "LDA single points in our DFT code, with a search for lower electronic states (96 atoms): 148 s on 8 vCPUs (AMD EPYC 9755).", "HSE06 single points in our DFT code, with a search for lower electronic states (96 atoms): 76 s on one H100.", "r²SCAN+rVV10 single points in our DFT code, with a search for lower electronic states, 2 runs (96 atoms): 257 to 279 s each on 8 vCPUs (AMD EPYC 9755)."]}